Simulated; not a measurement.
{"formula": "ThCu2Si2", "space_group": "I4/mmm", "property": "Seebeck coefficient against doping and temperature", "of": {"carriers": "electrons"}, "method": {"name": "Boltzmann equation at a constant relaxation time, on HSE06's bands with spin–orbit coupling, as our own script fitted them to its levels and r²SCAN's", "program": "The DFT code and BoltzTraP2 26.3.1", "known_error": "In our tests on five undoped semimetals at 300 K, it had the wrong sign in two, and missed the measured coefficients by 8 to 79 μV/K, while it gave another, Fe₂VAl, a false gap of about 1 eV. In later tests with the DFT code on ScAs and WSi₂, whose bands overlap by over 1 eV, it had the right signs, and missed their small coefficients by up to 7 μV/K. Our only test on a doped crystal whose bands overlap by over 0.1 eV in r²SCAN was Cu₃SbSe₄, which is really a semiconductor, and there it missed measured coefficients by up to 370 μV/K."}, "notes": ["Each mass is that of one parabolic band with as many electrons and the same conductivity or Seebeck coefficient. Those are of the electrons alone, and count the undoped crystal's own among them.", "The values without an axis are for grains of all orientations side by side.", "While one sign of carrier conducts, the coefficient depends on how the relaxation time changes with energy, and not on its length. The second set of values has scattering in proportion to the density of states, which in doped crystals missed measurements by more, nearly always falling short, and sometimes had the wrong sign. Among undoped semimetals it had the measured sign in CoSi, NbP, NbAs, TaAs and ScAs, but on r²SCAN's bands not in Fe₂VAl.", "Doping only moves the Fermi level in the static crystal's bands, which is crude at 10²¹ per cm³. Phonon drag and polarons are left out, and whether the crystal can be so doped or so heated isn't calculated."], "caution": "Some of these results are doubtful; see the notes after them.", "structure": {"cell": {"a": 4.118, "c": 9.747}, "sites": [["Th", "2a", 0, 0, 0], ["Cu", "4d", 0, 0.5, 0.25], ["Si", "4e", 0, 0, 0.3773]], "relaxed_in": "r²SCAN", "starting_structure": "a calculated one from the Materials Project"}, "values": {"seebeck_coefficient_microvolt_per_K": null}, "ground_state": {"method": "r²SCAN", "program": "dft", "energy_above_hull_meV_per_atom": 0, "magnetic_order": "none"}, "notes_on_the_results": {"notes": ["The interpolation misses further points by about 15 meV, which is more than our check allows. So the figures are only a guide, and aren't counted as this crystal's values.", "The bands are r²SCAN's, corrected by a fit to HSE06's own levels at 80 k-points. Near the edges the fit misses a point that is left out of it by about 11 meV, on average.", "The bands have an overlap of 1.93 eV, against an overlap of 1.50 eV in r²SCAN with spin–orbit coupling. A narrow gap or an overlap can change much with the method, and these results with it. HSE06 places f bands only roughly, so these results would be unreliable if the narrow f bands of Th lay near a band edge, which this calculation doesn't tell.", "Within 0.3 eV of their bottom, the conduction bands have minima at a point near k = (0.1, 0, 0) (4 valleys). Here k is in the reciprocal axes of the conventional cell. Valleys with a barrier of under 15 meV between them count as one.", "BoltzTraP2 interpolated the bands from 840 k-points that symmetry leaves distinct, and misses further points in and around the overlap by about 15 meV.", "If the real crystal has a gap, even HSE06 may leave it too narrow or closed, since the structure was relaxed without one, which can move the bonds that set it.", "The undoped crystal's own electrons and holes change the coefficient by 10 μV/K or more up to 10²¹ per cm³ at 300 K, up to 10²¹ at 600 K and up to 10²¹ at 900 K, and the second set's often at heavier doping and lower temperature too. Those values, of which some even have their sign reversed, hang on the overlap, and on giving electrons and holes the same relaxation time.", "The undoped values hang on the overlap, and the coefficient above all on the assumption that electrons and holes have the same relaxation time. At 300 and 600 K the two sets disagree even in its sign, so the bands alone don't settle it.", "The highest power factor is sought among the dopings of 10¹⁷ to 10²¹ per cm³ that give the coefficient the carriers' own sign, and leave the Fermi level within 0.5 eV of the overlap. At 300, 600 and 900 K it is still rising at one of those limits. At 300, 600 and 900 K its coefficient is under 100 μV/K in size, so the carriers' own conduction of heat would leave a poor thermoelectric.", "The remaining notes are on the crystal's structure and ground state.", "Learned potentials relaxed some other structures of this formula and put them higher, and DFT didn't calculate them, so one may still be lower."]}, "run_times": {"this_property": ["r²SCAN+SOC single point with band energies, 9 runs (5 atoms, 600 k-points): from 6 s (bands at 38 k-points) to 22 s (bands at 131 k-points) on 16 vCPUs, summing to 2.0 min.", "r²SCAN+SOC single point with band energies, 2 runs (5 atoms, 600 k-points): 12 s (bands at 17 k-points) and 31 s (bands at 12 k-points) on 4 vCPUs.", "Gaussian-process model of a hybrid's correction to the bands, 4 runs: 2 s each on 4 vCPUs (AMD EPYC), summing to 8 s.", "HSE06+SOC single point with band energies, 3 runs (5 atoms, 75 k-points, light settings): from 23 s to 73 s (both of those: bands at 20 k-points) on 16 vCPUs, summing to 2.7 min.", "BoltzTraP2, band interpolation and Boltzmann transport (5 atoms, 11 bands, 840 irreducible k-points): 61 s on 4 vCPUs (AMD EPYC).", "BoltzTraP2, band interpolation and search for valleys (5 atoms, 11 bands, 840 irreducible k-points): 49 s on 4 vCPUs (AMD EPYC).", "Together these used 86 vCPU-minutes."]}}